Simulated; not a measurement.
{"formula": "Mg4PdAgAu2", "space_group": "R-3m", "property": "Bader charges", "method": {"name": "r²SCAN, with Bader's analysis of the density", "program": "our DFT code", "known_error": "In our tests on over 100 crystals, our DFT code's and VASP's mean charges of an element differed by 0.01 e in the median, and by about 0.3 e at most, in perchlorates, where our DFT code's match a calculation with all the electrons."}, "notes": ["A Bader charge is not an oxidation state: in a salt it's usually smaller, and in an alloy it also counts how the atoms share the space.", "Our own script averages the atoms' charges, and gives any maximum of the density on a bond between two like atoms of a non-metal or metalloid to those atoms.", "Electrons between the atoms, as in an electride, count as an atom's unless the density has a maximum there.", "The values leave out spin–orbit coupling."], "values": {"mean_charges_e": {"Mg": 1.6, "Pd": -1.48, "Ag": -0.99, "Au": -1.96}, "mean_basin_volumes_Å3": {"Mg": 5.7, "Pd": 26.4, "Ag": 24.9, "Au": 31.3}}, "structure": {"cell": {"a": 4.586, "c": 22.533}, "sites": [["Mg", "6c", 0, 0, 0.1223], ["Mg", "6c", 0, 0, 0.3725], ["Pd", "3a", 0, 0, 0], ["Ag", "3b", 0, 0, 0.5], ["Au", "6c", 0, 0, 0.2494]], "relaxed_in": "r²SCAN", "starting_structure": "a calculated one from the Alexandria database"}, "ground_state": {"method": "r²SCAN", "program": "our DFT code", "energy_above_hull_meV_per_atom": 0, "magnetic_order": "none"}, "run_times": {"this_property": ["Our DFT code, r²SCAN single point with Bader charges (8 atoms, 864 k-points): 20 s on 4 vCPUs (AMD EPYC)."]}}